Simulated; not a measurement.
{"formula": "Cs4PbBr6", "space_group": "R-3c", "property": "relaxed structure and ground state", "method": {"name": "rVV10", "program": "VASP 6.6.1", "in_general": "The crystal is relaxed with density functional theory in VASP, a plane-wave PAW code, using rVV10, a nonlocal van der Waals functional, with spin. DFT starts from a learned potential's guess (PET-MAD or PET-OMat) where that lies near the starting structure, and from the starting structure too where the guess goes far. A few collinear magnetic orders are tried wherever a moment survives, and the relaxation keeps the starting symmetry unless such an order lowers it. All this is at 0 K, for perfectly ordered crystals, without zero-point energy, spin–orbit coupling or a Hubbard U. VASP gives the energies, forces and stresses, and our own optimiser moves the atoms and the cell, with the stress corrected for the finite cutoff.", "caveats": ["Spin–orbit coupling, which is left out, may narrow this gap. In our tests on 186 insulators with lead, pooled over methods from PBE and r²SCAN to hybrids and G₀W₀, it took 0.3 eV off the gap in the median, and up to 1.4."]}, "structure": {"cell": {"a": 13.618, "c": 17.283}, "sites": [["Cs", "6a", 0, 0, 0.25], ["Cs", "18e", 0.3781, 0, 0.25], ["Pb", "6b", 0, 0, 0], ["Br", "36f", 0.0312, 0.1976, 0.3966]], "relaxed_in": "rVV10", "starting_structure": "a measured one from the Crystallography Open Database", "before_relaxation": {"space_group": "R-3c", "cell": {"a": 13.722, "c": 17.299}, "sites": [["Cs", "6a", 0, 0, 0.25], ["Cs", "18e", 0.3751, 0, 0.25], ["Pb", "6b", 0, 0, 0], ["Br", "36f", 0.029, 0.1926, 0.3985]]}}, "values": {"volume_Å3_per_atom": 42.05, "density_g_per_cm3": 4.37, "formation_energy_eV_per_atom": -1.628, "band_gap_eV": 3.66, "least_direct_gap_eV": 3.66, "magnetic_order": "none"}, "measured": ["Measured at an unlisted temperature: a = 13.722 Å and c = 17.299 Å (Chemistry of Materials, 2017; COD 4002857). The relaxed volume is 1.6% smaller. In the measured cell, the relaxed fractional coordinates put every atom within 0.07 Å of its measured place."], "notes_on_the_results": {"notes": ["Relaxed Cs₄PbBr₆: space group R-3c, 22 atoms in the primitive cell, 42.05 Å³ per atom, 4.37 g/cm³", "Neighbours: Cs1 has 6 Br at 3.56 Å [distorted CsBr₆ trigonal prism]. Cs2 has 8 Br at 3.67 to 3.79 Å. Pb has 6 Br at 3.08 Å [PbBr₆ octahedron]. Br has 1 Pb at 3.08 Å and 5 Cs at 3.56 to 3.79 Å.", "Formation energy: −1.628 eV per atom, from bcc Cs (space group Im-3m), fcc Pb (space group Fm-3m) and solid Br₂ (space group Cmce).", "Magnetism: no moments survive from a start with parallel spins.", "Band gap (rVV10): 3.66 eV, direct, at Γ. Spin–orbit coupling, which is left out, may narrow this gap. In our tests on 186 insulators with lead, pooled over methods from PBE and r²SCAN to hybrids and G₀W₀, it took 0.3 eV off the gap in the median, and up to 1.4."]}, "run_times": {"this_calculation": ["The learned potential PET-MAD, first guess at the structure, which DFT may not use (22 atoms): 13 s on 4 vCPUs (AMD EPYC).", "VASP, rVV10 single point (22 atoms, 9 k-points, spin-polarised, light settings): 89 s on 32 vCPUs (Intel Xeon).", "The learned potential PET-OMat, finite-difference Hessian to precondition DFT's relaxation, 2 runs (22 atoms): 11 to 12 s each on 4 vCPUs (AMD EPYC).", "VASP, rVV10 relaxation, 2 runs (22 atoms): 4.0 min (3×3×3 k-mesh, 3 steps) and 5.5 min (9 k-points, 5 steps) on 32 vCPUs.", "VASP, rVV10 single point with band energies (22 atoms, 3×3×3 k-mesh, bands at 30 k-points): 4.1 min on 32 vCPUs (Intel Xeon).", "Together these used 8.1 vCPU-hours."]}}